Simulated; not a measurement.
{"formula": "MgIrAsO6", "space_group": "P-31c", "property": "magnetocrystalline anisotropy and orbital moments", "method": {"name": "r²SCAN with spin–orbit coupling, in the projected form, by second variation", "program": "dft", "known_error": "Our tests hardly cover such a crystal, and so don't give its error. r²SCAN has no unique form for spins that can tilt. On 60 random magnets with small cells, in the DFT code but with older PAW data and coarser k-meshes, the spin–orbit part in its multicollinear form, which we trust less, differed from the projected form's by a median of 21%, and had the other sign for 6. In the projected form, second variation came within 10% of self-consistent runs for 56 of the 58 of those that had both."}, "notes": ["These values belong to the calculated collinear order, which may well not be the real one, and another order would have others.", "With so heavy an element, second variation can be a third off a self-consistent result.", "With 4d and 5d ions we have set three insulators against measurements, whose sizes are uncertain by a factor of two or three. For SrRu₂O₆ and NaOsO₃ r²SCAN gave the measured easy axis, but a smaller size, by up to about five times, or fifteen with canting left out. For (NH₄)₂ReF₆, with rubidium standing in for its ammonium, it gave about twice the size that a powder's susceptibility suggests, and the other sign.", "The anisotropy is for 0 K, and includes the dipolar energy. We haven't tested the orbital moments against measurements.", "The remaining notes are on the crystal's structure and ground state.", "Without a U, r²SCAN can turn an insulating oxide or halide with moments into a metal.", "The magnetic orders were compared without spin–orbit coupling, which is strong on Ir, and can change which is lowest.", "r²SCAN can give a metal moments that are too large, or that the real one lacks, and can choose the wrong order."], "caution": "The crystal's structure or ground state is in some doubt; see the notes after the results.", "structure": {"cell": {"a": 4.971, "c": 8.856}, "sites": [["Mg", "2b", 0, 0, 0], ["Ir", "2c", "1/3", "2/3", 0.25], ["As", "2d", "2/3", "1/3", 0.25], ["O", "12i", 0.0172, 0.3614, 0.6364]], "relaxed_in": "r²SCAN", "starting_structure": "a calculated one from the Alexandria database"}, "values": {"anisotropy_constant_MJ_per_m3": -4.7, "anisotropy_energy_meV_per_magnetic_atom": -2.8, "easy_plane_at_right_angles_to": "c", "direction_is_clear_of_the_known_error": null, "orbital_moments_μB": {"spins along c": {"Ir": 0.139, "O": 0.008}, "spins along [1 −1 0]": {"Ir": 0.251, "O": 0.013}}}, "ground_state": {"method": "r²SCAN", "program": "dft", "energy_above_hull_meV_per_atom": 69, "magnetic_order": "antiferromagnetic"}, "notes_on_the_results": {"notes": ["In the calculated order, spins are parallel out to 4.97 Å, and opposed in all of the Ir–Ir pairs at 5.28 Å and in all at 7.25 Å. The real crystal's pattern can be another.", "These values may be far off, even in sign, since it is an insulator whose Ir has a d orbital of the minority spin that is 66% full.", "Spin–orbit coupling is added to the collinear state by second variation. In r²SCAN the spin moments within atomic spheres are Ir ±0.75, O ±0.13 μB. Without spin–orbit coupling, and on a rough k-mesh, the gap is about 0.2 eV, though the ground state's bands touch or overlap between its points.", "The spins come out lying in the plane at right angles to c. Along c they cost 2.78 meV per magnetic atom more, so K = −4.70 MJ/m³, to within about 0.05 from the k-points and their smearing.", "In meV per magnetic atom, the energy along [1 −1 0] less that along c is made of −2.77 from spin–orbit coupling in second variation and −0.01 from the dipolar fields between the atoms (without a sample's shape). Half the change in each element's spin–orbit energy is Mg +0.01, Ir −3.94, As −0.17, O −0.04. That splits what two elements cause together equally between them, and would add up to the first part if second order were exact. Here the shares add up to −4.14, which is far from it, so they are at best a rough guide to which element causes the anisotropy.", "Orbital moments are means over a site's atoms, projected on orthogonalised (Löwdin) atomic orbitals, in second variation, and positive where parallel to the atom's spin.", "The dipolar part is summed over the spin density of the run without spin–orbit coupling. It leaves out each atom's field on itself, taking an atom to be all the points that lie nearest to it.", "In its projected form, r²SCAN sees the spin density only along the direction that is being tested, so a tilt of the spins away from that direction has no exchange field.", "The finest k-mesh has 8,640 points, with a smearing of 0.1 eV. The directions are compared by their free energies at that smearing. The PAW data and the cutoff, of 627 eV, are the defaults of the DFT code.", "The remaining notes are on the crystal's structure and ground state.", "By the formula's charges, its Ir has four 5d electrons, and in an octahedron spin–orbit coupling usually leaves such an ion with no moment (J = 0). So the real crystal may well have no moments on Ir, and no order of them. In our tests K₂OsBr₆ and Ba₂YIrO₆ kept their moments even with the coupling, though both are really non-magnetic (Warzanowski et al., doi:10.1103/PhysRevB.108.125120, 2023; and Hammerath et al., arXiv:1707.06027, 2017)."]}, "run_times": {"this_property": ["r²SCAN single point, 2 runs (18 atoms, spin-polarised): 11 s (75 k-points) and 27 s (320 k-points) on 8 vCPUs (Intel Xeon).", "NumPy and SciPy, dipolar sum over the spin density: 9 s on 8 vCPUs (Intel Xeon).", "r²SCAN single point with force-theorem magnetic anisotropy, continued from the converged state, 2 runs (18 atoms, 320 k-points, spin-polarised): 4.3 min (2,560-point k-mesh for the non-self-consistent bands) and 9.3 min (8,640-point k-mesh for the non-self-consistent bands) on 8 vCPUs (Intel Xeon).", "Together these used 1.9 vCPU-hours."]}}